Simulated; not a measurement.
{"formula": "Sr(VO)2(AsO4)2", "space_group": "P2_12_12_1", "property": "surface energy and band edges", "of": {"face": "(0 1 1)", "terminations": ["O, with O at 0.27 Å and V at 0.66 Å beneath it as cut", "OAs, with O5As at 0.29 Å beneath it as cut"]}, "method": {"name": "r²SCAN+U (U = 1 eV on V) on a slab", "program": "dft"}, "notes": ["The slab's two sides differ, so its energy and stress are their means, and any pair of numbers is in the order of the terminations.", "With a U, the d or f electrons at a face may have several states, and no other was sought.", "The slab is bare and stoichiometric. A learned potential (PET-OMat) chose its cut.", "The remaining notes are on the crystal's structure and ground state.", "r²SCAN+U can choose the wrong magnetic order, or give one to a crystal that really has none.", "A U can give moments to a compound with one d electron that really has none, as it does the metal SrVO₃, and VO₂, whose ions really pair."], "caution": "Some of these results are doubtful; see the notes after them.", "structure": {"cell": {"a": 4.909, "b": 12.552, "c": 12.735}, "sites": [["Sr", "4a", 0.2424, 0.0056, 0.2674], ["V", "4a", 0.004, 0.8473, 0.0066], ["V", "4a", 0.2241, 0.2427, 0.0971], ["As", "4a", 0.0447, 0.4675, 0.9983], ["As", "4a", 0.2371, 0.2619, 0.7193], ["O", "4a", 0.0197, 0.1868, 0.223], ["O", "4a", 0.0216, 0.2018, 0.8029], ["O", "4a", 0.0186, 0.7132, 0.4892], ["O", "4a", 0.095, 0.3943, 0.1096], ["O", "4a", 0.0912, 0.8988, 0.6042], ["O", "4a", 0.1032, 0.3653, 0.6506], ["O", "4a", 0.1712, 0.8463, 0.1465], ["O", "4a", 0.1701, 0.4802, 0.4475], ["O", "4a", 0.1777, 0.0583, 0.4554], ["O", "4a", 0.2405, 0.7311, 0.968]], "relaxed_in": "r²SCAN+U (U = 1 eV on V)", "starting_structure": "a calculated one from the Materials Project", "slab": {"atoms": 180, "thickness_A": 26.8, "surface_cell": {"a": 4.91, "b": 17.88, "gamma": 90.0}}}, "values": {"mean_surface_energy_J_per_m2": null, "ionisation_energy_eV": null, "electron_affinity_eV": null}, "ground_state": {"method": "r²SCAN+U", "program": "dft", "energy_above_hull_meV_per_atom": 0, "magnetic_order": "antiferromagnetic", "kind_of_order_is_decided_in_this_method": false}, "notes_on_the_results": {"notes": ["Those differ slightly, which adds to the error of any difference between the runs, and can by itself fail a check.", "As cut, the slab has an electric field inside, from a polar cut or from charge that passes between its sides, and it wasn't relaxed. Another termination of this face needn't have one. Such a field tilts a slab's levels, and makes its energy depend on its thickness. So its figures are unreliable, and none is given as a value.", "The cut breaks 4.6 As–O (1.68 to 1.70 Å), 4.6 Sr–O (2.54 to 2.89 Å) and 4.6 V–O (1.96 to 2.08 Å) bonds per nm², for the two new faces together.", "The remaining notes are on the crystal's structure and ground state.", "The magnetic order is undecided, since the lowest states are too close to rank with confidence.", "The gap depends on the order: in r²SCAN+U and on the same k-points, another state, with a net moment of 2.0 μB per formula unit, has a gap that is 0.07 eV narrower."], "on_the_method": {"known_error": "None applies, since it gives no value."}}, "run_times": {"this_property": ["The learned potential PET-OMat, first guess at the structure, which DFT may not use (60 atoms): 18 s on 4 vCPUs (AMD EPYC).", "The learned potential PET-OMat, screening and relaxations of candidate slabs, 6 runs: from 7 s (at most 96 atoms) to 18 min (at most 200 atoms, 10 faces) on 16 vCPUs, summing to 31 min.", "r²SCAN+U single point, 15 runs (spin-polarised): from 37 s (60 atoms, 10 k-points, cell with vacuum) to 77 min (180 atoms, 10 k-points, cell with vacuum) on 16 vCPUs, summing to 2.7 h.", "r²SCAN+U single point, 4 runs (spin-polarised, cell with vacuum): from 28 min (120 atoms, 60 k-points) to 86 min (180 atoms, 48 k-points) on 32 vCPUs (Intel Xeon), summing to 3.7 h.", "r²SCAN+U relaxation in a fixed cell, 7 runs (spin-polarised): from 60 s (60 atoms, 20 k-points, 6 steps) to 6.3 min (120 atoms, 4 k-points, cell with vacuum, 11 steps) on 16 vCPUs, summing to 25 min.", "r²SCAN+U relaxation in a fixed cell (180 atoms, 10 k-points, spin-polarised, cell with vacuum, 10 steps): 29 min on 32 vCPUs (Intel Xeon).", "r²SCAN+U single point (180 atoms, 10 k-points, spin-polarised, cell with vacuum): 48 min on 32 vCPUs (Intel Xeon).", "r²SCAN+U single point with band energies, 2 runs (12 k-points, spin-polarised): 19 s (60 atoms, bands at 1 k-point) and 13 min (180 atoms, bands at 22 k-points, cell with vacuum) on 16 vCPUs (AMD EPYC).", "HSE06 single point with band energies (60 atoms, 8 k-points, bands at 1 k-point, spin-polarised): 2.5 min on 32 vCPUs (Intel Xeon).", "HSE06 single point (120 atoms, 4 k-points, spin-polarised, cell with vacuum): 3.6 h on 32 vCPUs (Intel Xeon).", "Together these used 340 vCPU-hours.", "These runs were for 6 cuts of its faces together."]}}